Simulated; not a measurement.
{"material": "amorphous La₅₇Zr₄₃ oxide", "nominal_atomic_percent": {"La": 20.99, "O": 63.17, "Zr": 15.84}, "how_its_cells_were_made": "The learned potential PET-MAD-S 1.6 cooled 6 melts of about 101 atoms (starting temperature 4000 to 4300 K) at 87 to 94 K/ps, with its pressure corrected to DFT's, to 45% of their starting temperature, and then to 300 K in a few ps. VASP, in r²SCAN+rVV10 without spin, then relaxed each glass's atoms and volume at 0 K. Springs kept the hot anions from pairing. So fast a quench leaves more disorder than a real glass has, and the composition may really crystallise or unmix.", "cell": "Number 6 of 6. One cell's values scatter about the glass's.", "atoms_in_the_cell": {"La": 22, "O": 65, "Zr": 16}, "structure": {"method": "A learned potential's quench, last relaxed in r²SCAN+rVV10 by our DFT code.", "cubic_cell_side_angstrom": 11.655, "positions_angstrom": {"La": [[1.8, 10.53, 5.12], [8.11, 10.47, 7.73], [10.74, 1.28, 6.52], [7.26, 4.68, 11.44], [5.45, 2.08, 1.88], [5.55, 1.85, 8.4], [8.89, 7.0, 5.32], [2.62, 5.12, 2.13], [0.71, 4.47, 5.55], [5.85, 9.61, 2.87], [9.16, 3.86, 3.24], [5.13, 10.8, 10.89], [11.13, 5.23, 0.57], [11.56, 3.75, 9.44], [2.39, 10.79, 1.41], [3.15, 5.28, 9.15], [1.0, 8.25, 11.1], [5.73, 4.49, 5.82], [3.46, 7.28, 5.61], [8.85, 8.05, 1.48], [6.25, 7.31, 8.49], [0.5, 1.87, 3.15]], "O": [[11.33, 11.43, 4.59], [6.22, 9.12, 6.99], [8.39, 8.34, 8.95], [6.86, 0.21, 9.6], [5.33, 2.39, 4.36], [1.45, 1.99, 5.9], [11.52, 3.97, 2.31], [3.67, 2.93, 9.55], [7.31, 7.76, 3.41], [0.72, 9.05, 8.81], [10.21, 8.45, 3.46], [1.46, 9.28, 3.08], [6.31, 0.25, 6.87], [2.7, 9.98, 10.59], [1.15, 0.03, 7.61], [1.52, 3.68, 7.92], [10.64, 2.83, 4.74], [10.32, 6.92, 7.37], [1.26, 1.36, 0.91], [6.49, 4.25, 1.9], [2.66, 0.57, 3.46], [10.22, 2.37, 10.78], [5.5, 8.65, 10.2], [10.76, 5.96, 4.51], [10.23, 7.6, 11.3], [9.2, 11.55, 11.41], [1.88, 6.22, 7.13], [0.21, 6.42, 9.49], [1.19, 1.66, 9.81], [2.39, 3.46, 3.91], [4.44, 6.49, 1.84], [1.52, 4.17, 11.22], [7.54, 2.1, 0.36], [9.1, 5.18, 9.68], [7.59, 5.63, 7.15], [9.19, 9.29, 5.92], [9.03, 5.52, 1.44], [9.36, 0.78, 8.44], [3.52, 0.26, 6.08], [4.63, 6.01, 7.32], [3.26, 9.38, 7.2], [3.99, 2.79, 6.78], [8.78, 0.21, 5.51], [3.88, 0.83, 0.33], [4.18, 9.35, 4.61], [8.48, 10.37, 2.65], [7.42, 3.09, 9.38], [4.4, 9.28, 1.05], [0.3, 10.5, 0.25], [7.36, 2.8, 6.54], [2.94, 6.9, 10.93], [0.81, 8.37, 5.62], [10.34, 1.06, 1.8], [1.88, 6.23, 4.17], [5.45, 5.81, 10.31], [6.0, 11.26, 4.45], [4.89, 5.92, 4.32], [3.76, 3.41, 1.03], [6.37, 11.43, 1.34], [3.73, 0.29, 8.79], [10.3, 3.59, 7.41], [7.57, 5.17, 4.3], [7.81, 1.7, 3.21], [0.69, 6.85, 1.65], [6.78, 7.04, 0.84]], "Zr": [[8.32, 0.48, 1.57], [3.37, 1.95, 4.89], [6.26, 6.06, 2.8], [9.68, 10.31, 4.32], [11.24, 0.68, 11.63], [4.78, 7.4, 0.0], [2.66, 2.38, 11.29], [0.52, 7.58, 7.46], [2.33, 1.81, 7.89], [7.05, 1.19, 5.09], [8.46, 1.37, 10.17], [4.95, 10.45, 6.16], [8.44, 4.01, 7.86], [0.45, 7.57, 3.58], [2.33, 10.41, 8.67], [9.8, 7.02, 9.39]]}}, "density": {"method": "The volume that VASP's r²SCAN+rVV10 gave after the learned potential's quench.", "known_error": "It was 4% from the measured density (root mean square) in 45 oxide glasses and dense films.", "g_per_cm3": 5.83}, "thermal_conductivity": {"method": "Calculated by the harmonic theory of Allen and Feldman, in r²SCAN+rVV10 without spin, by our plane-wave PAW DFT code. That relaxed the cell's atoms again at its volume, to 0.003 eV/Å, and found its force constants by perturbation theory, at 500 eV and Γ. They were interpolated to 4×4×4 wavevectors, with the long-ranged forces of the Born charges. A mode's diffusivity sums its couplings to the others by the heat flux, and we gave that sum's delta function a Gaussian's standard deviation of 0.9 meV, which is four spacings of the lower half of the modes. The modes have Bose–Einstein statistics, and the structure is frozen at every temperature. Anharmonicity, the long free paths of sound waves, any electrons' heat and a film's interfaces are left out.", "known_error": "It usually reads low, and it failed its check on films. For about 55 bulk oxide glasses at room temperature, it gave a median 0.8 of the measured value, and 0.65 to 1.1 for eight in ten. About a quarter of those were measured as diffusivities, which we multiplied by our own heat capacities. For 19 oxide and nitride films the median was 0.8 too, but that range was 0.5 to 1.6, and it predicted the changes between one laboratory's films no better than assuming none. In–Zn and In–Ga–Zn oxides read 0.45 to 0.75, and no oxide of Hf or Zr could be checked. Other temperatures are nearly unchecked, and the cold values can be much lower still, as Si₃N₄'s was at 100 K.", "at_300_k_w_per_m_k": 0.78, "along_x_y_and_z_at_300_k_w_per_m_k": [0.782, 0.758, 0.8], "by_temperature_w_per_m_k": {"100 K": 0.423, "150 K": 0.569, "200 K": 0.668, "250 K": 0.735, "300 K": 0.78, "400 K": 0.833, "500 K": 0.862, "600 K": 0.878}}, "dielectric_response": {"method": "Perturbation theory in r²SCAN+rVV10 by our DFT code, on a shifted 2×2×2 mesh, with the ions' part from the harmonic modes at Γ. One soft mode can dominate that part in a cell.", "known_error": "These weren't themselves checked against measurements. In 356 oxide cells both constants were a median 2% above those of a method in VASP, whose static constant erred by about 25% against measured oxides. That one was 1.6 to 1.8 times too high for five of nine films with much La or Zr, and only 0.4 to 0.6 of the four highest measured constants, those of Nb₂O₅, SrTa₂O₆, LaLuO₃ and a bismuth borate.", "electronic_dielectric_constant": 4.29, "static_dielectric_constant": 23.7, "mean_born_charges_e": {"La": 4.17, "O": -2.61, "Zr": 4.86}}, "run_times": ["r²SCAN+rVV10 relaxation, perturbation theory with a field and Allen–Feldman sums in our DFT code (103 atoms): 802 s on 16 vCPUs (AMD EPYC)."]}